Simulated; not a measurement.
{"formula": "KAg2SbS4", "space_group": "I-42m", "property": "relaxed structure and ground state", "method": {"name": "revPBE+D3", "program": "dft", "in_general": "The crystal is relaxed with density functional theory in a plane-wave PAW code, using revPBE+D3, with spin. That is revPBE, a GGA functional, with the D3(BJ) correction for dispersion forces. DFT starts from a learned potential's guess (PET-MAD or PET-OMat) where that lies near the starting structure, and from the starting structure too where the guess goes far. A few collinear magnetic orders are tried wherever a moment survives, and the relaxation keeps the starting symmetry unless such an order lowers it. All this is at 0 K, for perfectly ordered crystals, without zero-point energy, spin–orbit coupling or a Hubbard U."}, "values": {"volume_Å3_per_atom": 23.88, "density_g_per_cm3": 4.39, "formation_energy_eV_per_atom": -0.382, "band_gap_eV": 0.12, "least_direct_gap_eV": 0.88, "magnetic_order": "none"}, "structure": {"cell": {"a": 6.89, "c": 8.048}, "sites": [["K", "2a", 0, 0, 0], ["Ag", "4d", 0, 0.5, 0.25], ["Sb", "2b", 0, 0, 0.5], ["S", "8i", 0.2013, 0.2013, 0.3371]], "relaxed_in": "revPBE+D3", "starting_structure": "a measured one from the Crystallography Open Database", "before_relaxation": {"space_group": "I-42m", "cell": {"a": 6.886, "c": 8.438}, "sites": [["K", "2a", 0, 0, 0], ["Ag", "4d", 0, 0.5, 0.25], ["Sb", "2b", 0, 0, 0.5], ["S", "8i", 0.199, 0.199, 0.342]]}}, "measured": ["Measured at an unlisted temperature: a = 6.886 Å and c = 8.438 Å (Schimek et al., Journal of Solid State Chemistry, 1996; COD 1509659). The relaxed volume is 4.5% smaller. In the measured cell, the relaxed fractional coordinates put every atom within 0.05 Å of its measured place."], "notes_on_the_results": {"notes": ["Relaxed KAg₂SbS₄: space group I-42m, 8 atoms in the primitive cell, 23.88 Å³ per atom, 4.39 g/cm³", "Neighbours: K has 8 S (4 at 3.19 and 4 at 3.35 Å) [KS₈ triangular dodecahedron]. Ag has 4 S at 2.58 Å [AgS₄, with angles of 94 and 148°]. Sb has 4 S at 2.36 Å [SbS₄ tetrahedron]. S has 1 Sb at 2.36 Å, 2 Ag at 2.58 Å and 2 K at 3.19 and 3.35 Å. The shortest K–Ag distance is 3.99 Å and Ag–Sb 3.99 Å.", "Formation energy: −0.382 eV per atom, from bcc K (space group Im-3m), fcc Ag (space group Fm-3m), rhombohedral Sb (space group R-3m) and orthorhombic S₈ (space group Fddd).", "Magnetism: no moments survive from a start with parallel spins.", "Band gap (revPBE+D3): 0.12 eV, indirect, from the zone-boundary point k = (0, 0, 1) to Γ. The least direct gap is 0.88 eV, at the zone-boundary point k = (0, 0, 1). Here k is in the reciprocal axes of the conventional cell."]}, "run_times": {"this_calculation": ["revPBE+D3 single point, 5 runs (8 atoms): from 7 s (75 k-points, light settings) to 16 s (6×6×6 k-mesh) on 4 vCPUs (Intel Xeon), summing to 58 s.", "revPBE+D3 relaxation, 2 runs (8 atoms, 5×5×5 k-mesh): 6 s (2 steps) and 18 s (7 steps) on 4 vCPUs.", "revPBE+D3 single point with band energies, 2 runs (8 atoms, 5×5×5 k-mesh): 11 s (bands at 6 k-points) and 14 s (bands at 66 k-points) on 4 vCPUs (Intel Xeon).", "s-dftd3, D3 dispersion energies at several volumes (8 atoms): 1 s on 4 vCPUs (AMD EPYC).", "Together these used 7.2 vCPU-minutes."]}}